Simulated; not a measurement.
{"formula": "Cs3MgMn2Cl9", "space_group": "R3m", "property": "band gap", "method": {"name": "HSE06, without phonons or spin–orbit coupling", "program": "dft"}, "notes": ["Whether the gap is direct is judged in the zone of the magnetic cell, which is twice as large as the crystal's primitive cell and folds its bands.", "Excitations within a partly filled d shell can absorb light far below this gap.", "The remaining notes are on the crystal's structure and ground state.", "r²SCAN+U+rVV10 can choose the wrong magnetic order, or give one to a crystal that really has none."], "values": {"band_gap_eV": 5.38, "gap_type": "indirect, but nearly direct", "least_direct_gap_eV": 5.4, "sizes_of_the_largest_moments_within_atomic_spheres_μB": {"Mn": 4.48}}, "structure": {"cell": {"a": 7.218, "c": 27.1}, "sites": [["Cs", "3a", 0, 0, 0], ["Cs", "3a", 0, 0, 0.2197], ["Cs", "3a", 0, 0, 0.4387], ["Mg", "3a", 0, 0, 0.6043], ["Mn", "3a", 0, 0, 0.7201], ["Mn", "3a", 0, 0, 0.8356], ["Cl", "9b", 0.1602, 0.8398, 0.777], ["Cl", "9b", 0.1652, 0.8348, 0.5532], ["Cl", "9b", 0.1751, 0.8249, 0.3284]], "relaxed_in": "r²SCAN+U+rVV10 (U = 1.7 eV on Mn)", "starting_structure": "a calculated one, made by putting other elements into a structure from the Materials Project or the Crystallography Open Database and relaxing it with the learned potential PET-OMat"}, "ground_state": {"method": "r²SCAN+U+rVV10", "program": "dft", "energy_above_hull_meV_per_atom": 2, "band_gap_eV": 4.49, "magnetic_order": "antiferromagnetic"}, "notes_on_the_results": {"on_the_method": {"known_error": "We have no test on such salts of divalent manganese, and in our tests on ten ionic halides without moments, to which it gave 4 to 6 eV, HSE06 was 1.1 to 2.6 eV narrower than the measured band gap."}}, "run_times": {"this_property": ["HSE06 single point with band energies (30 atoms, 9 k-points, bands at 6 k-points, spin-polarised): 3.0 min on 32 vCPUs (Intel Xeon)."]}}